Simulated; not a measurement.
{"subject": "Ge with P on 0.463% of the Ge sites (2.0×10²⁰ cm⁻³)", "series": ["Dopants on 0.463% of the Ge sites of Ge (2.0×10²⁰ cm⁻³)", "P in Ge"], "host": {"name": "Ge", "space_group": "Fd-3m", "conventional_vectors_ang": {"a": [5.676, 0.0, 0.0], "b": [0.0, 5.676, 0.0], "c": [0.0, 0.0, 5.676]}, "about": "Its lattice was relaxed beforehand in our DFT code, with r²SCAN. Its conduction edge is taken at L, whose valleys hold nearly all of its electrons, though at this lattice most of these methods put the valley at Γ a little lower.", "conduction_edge_at": "L", "valence_edge_at": "Γ"}, "cell": {"about": "One neutral dopant in a periodic cell with the undoped lattice, so the dopants form an ordered array, all of them substitutional, with no pairs, clusters or compensating defects. It doesn't show whether so much can be dissolved, or how much of it would be active in a real sample. In particular, one neutral dopant can't form a negative DX centre by taking another's electron.", "formula": "Ge215P", "nearest_dopants_apart_ang": 17.0, "vectors_ang": [[17.029, 0.0, 0.0], [0.0, 17.029, 0.0], [0.0, 0.0, 17.029]]}, "structure": {"method": "r²SCAN in VASP 6.6.1 (our patched build), on a k-mesh of 3×3×3, through Γ, with our own optimiser. PBEsol first relaxed 6 starts with no symmetry in a cell of 64 atoms: the dopant on its site, with its neighbours moved out or in, with a bond broken in either of two ways, and shaken. r²SCAN then relaxed the lowest few there, each with the symmetry that it nearly had, and the best once more with no symmetry and a bond stretched. The lowest, and up to three others that might be lower at this concentration, were then relaxed in this cell. A form with less symmetry is taken only if it's lower by about 0.03 eV. In r²SCAN, a dopant whose valence differs from the replaced atom's began with a moment, and unless one is given lost it, or was lower without it. A hybrid's own relaxation, which wasn't run, might trap a carrier that this leaves free.", "site": "Ge site, beside 4 Ge", "point_group": "-43m", "keeps_the_site's_symmetry": true, "dopant's_move_ang": 0.0, "bonds_ang": ["Ge 2.429", "Ge 2.429", "Ge 2.429", "Ge 2.429"], "the_replaced_atom's_bonds_ang": ["Ge 2.458", "Ge 2.458", "Ge 2.458", "Ge 2.458"], "atoms_near_the_dopant_ang": ["P 0.000 0.000 0.000", "Ge -1.403 -1.403 -1.403", "Ge -1.403 1.403 1.403", "Ge 1.403 -1.403 1.403", "Ge 1.403 1.403 -1.403", "Ge 0.022 2.831 2.831", "Ge -0.023 2.831 -2.831", "Ge -0.023 -2.831 2.831", "Ge 0.023 -2.831 -2.831", "Ge 2.831 -0.023 -2.831", "Ge 2.831 2.831 0.022", "Ge 2.831 -2.831 -0.023", "Ge -2.831 -0.023 2.831", "Ge -2.831 0.022 -2.831", "Ge -2.831 2.831 -0.023", "Ge -2.831 -2.831 0.022", "Ge 2.831 0.022 2.831"]}, "lattice_strain": {"no_result": "It's left out, as this cell's k-mesh is too coarse. "}, "bands": {"method": "Each method is a self-consistent run in VASP 6.6.1 (our patched build) on the structure above, with a Gaussian smearing of 0.08 eV and no spin–orbit coupling. Our own script unfolds its orbitals by projecting them on the host's Bloch states. A doped cell's band edge is where most of the weight of the host's edge state has gone, so the dopant's own states may lie in the gap beyond it. Where the dopant splits degenerate states, an edge or valley is the mean of those that fold onto one k-point of the cell. Changes are from the same cell with no dopant, and an edge's own shift is against the mean potential at the cores of the host's atoms beyond the dopant's neighbours. A share on an atom is that of the weight within all the atoms' spheres. Carriers count as free where over half of their orbital (or 35%, if that gives a whole number of them) lies on the host's few states nearest the edge, or nearly all on its nearest dozen, and the edge itself holds some. Two filled orbitals that share one such state evenly count as one. The plane waves reach 330 eV, with the PAW files Ge_GW and P_GW. The undoped host's Fermi surface for that many carriers comes from fine k-meshes of its primitive cell, in the same method, at 0 K, and gives the rigid bands' values. The unfolded band's shift and slope at 2 pairs of k-points then give the values with the dopant, and those with the same carriers in a uniform background in its place. Those points lie away from the array's Bragg planes, on HSE06's surface for the nearest of 0.5, 1, 2 or 3 carriers in the cell. An ordered array also slows an orbital just by mixing in the host's states that it folds nearby, as a random alloy wouldn't. So the slope is divided by that which the same mixture of up to 14 of the nearest would have in the rigid bands. The Fermi level and the edges keep the array's repulsion between those states, except among nearly level ones, whose mean is taken. The optical mass is ne²/ε₀ωp², with ωp unscreened, so a measured plasma edge lies lower by about √ε∞. It has no enhancement by phonons. None of these functionals has the carriers' dynamical screening, which narrows a real doped crystal's gap, and only the hybrid has part of their exchange. The absorption edge is the lowest vertical transition that the carriers don't block, whether or not it's allowed, with no excitons or band tails. The band that holds no carriers is taken to shift as its edge does. The array folds host states near the conduction edge onto each other, and the dopant's self-consistent potential mixes them. The scattering potential is the root-mean-square matrix element between those that first become nearly level, about 0.03 eV from the edge and 1.11 Å⁻¹ apart, times the cell's volume. Where a second band is nearly level at the same wavevector, the mean includes the element with it too, which may be zero by symmetry. In the Born approximation the rate of scattering between them goes as its square. It isn't a mobility, and says nothing of scattering between other states. It's left out where the dopant mixes them strongly with further levels.", "known_error": "The masses missed our check against measured plasma energies: for 10 pairs of host and dopant, HSE06's median error was 32%, and the meta-GGAs' 19 to 34%. In HSE06, Mo in In₂O₃ got no mass, and counts as a miss. P in Ge was within 1%, Sn in In₂O₃ about 10% too light, C in GaAs 45% too heavy, and Nb in SrTiO₃ 65% too light. Two labs' masses for Al in ZnO themselves differ by a factor of 1.8. The rise of the absorption edge, or of the Fermi level over the valence edge, missed our check: for 10 donors in oxides and GaN, HSE06's was always above the measured one, by a median of 0.24 eV, or 82%, and the meta-GGAs' by 0.23 to 0.29 eV. It had the right order in 39 of the 41 pairs of one lab's samples that differ by over 0.05 eV. The gap's narrowing by carriers missed our check: for Si in β-Ga₂O₃ and Zn in GaAs, HSE06 gave only about 12% of that inferred from measurements, and the meta-GGAs about 5%. In our tests on F in ZnO and Al in Si, a cutoff of 620 eV with finer grids moved the meta-GGAs' change of gap, Fermi level and mass by at most 1%. For Al in 54 atoms of Si, a finer k-mesh moved HSE06's by 3%, 1% and under 1%. The array's shape matters. For 147 dopants in two shapes of cell, scaled to one concentration, r²SCAN's change of gap differed by a median of 0.012 eV (28% of it), and for one in ten by over 0.04 eV, or more than its own size. Between two shapes of cell, for 120 donors and acceptors in r²SCAN, the dopant's effect on the Fermi level differed by a median of 0.006 eV (2% of its depth), and for one in ten by over 0.04 eV (9%). Its effect on the mass differed by under 4% of the mass for nine in ten. ", "r²SCAN, a meta-GGA": {"k_mesh": "3×3×3, through Γ", "spin": "It was run without spin.", "outcome": "Each dopant gives 1 free electron to the host's conduction band, or 2.0×10²⁰ cm⁻³.", "undoped_gap_eV": 0.448, "gap_change_eV": -0.015, "conduction_edge": {"shift_eV": -0.037, "weight_kept_percent": 98, "on_the_dopant_percent": 1.1, "split_between": [{"shift_eV": -0.084, "weight_percent": 24}, {"shift_eV": -0.022, "weight_percent": 74}]}, "valence_edge": {"shift_eV": -0.021, "weight_kept_percent": 99, "on_the_dopant_percent": 0.3}, "next_valleys": [{"band": "conduction", "at": "Γ", "from_the_edge_when_undoped_eV": -0.062, "change_eV": -0.031}, {"band": "conduction", "at": "0.81 of the way from Γ to X", "from_the_edge_when_undoped_eV": 0.346, "change_eV": 0.003}], "free_electrons": {"with_the_dopant": {"fermi_level_above_the_conduction_edge_eV": 0.202, "fermi_level_above_the_valence_edge_eV": 0.635, "absorption_edge's_rise_eV": 0.254, "optical_mass_in_electron_masses": 0.137, "unscreened_plasma_energy_eV": 1.43}, "undoped_in_a_uniform_background": {"gap_change_eV": -0.002, "fermi_level_above_the_conduction_edge_eV": 0.211, "absorption_edge's_rise_eV": 0.276, "optical_mass_in_electron_masses": 0.134, "unscreened_plasma_energy_eV": 1.44}, "undoped_with_rigid_bands": {"fermi_level_above_the_conduction_edge_eV": 0.211, "absorption_edge's_rise_eV": 0.278, "optical_mass_in_electron_masses": 0.134, "unscreened_plasma_energy_eV": 1.44, "states_at_the_fermi_level_per_eV_cm3": 1.6e+21}, "rigid_bands'_change_with_spin_orbit_coupling": {"fermi_level's_depth_eV": 0.0, "optical_mass_percent": 0}}, "band_at_the_fermi_surface": {"slope_over_the_undoped_band's": 0.98, "at_each_pair_of_k_points": [0.98, 0.98], "with_only_the_seven_nearest_put_down_to_the_array": 0.97, "with_the_array's_own_slowing": 0.97, "weight_kept_percent": 94, "on_the_dopant_percent": 1.8, "mostly_in_its_shell": "s", "on_the_replaced_atom_when_undoped_percent": 0.5}, "scattering_potential_for_electrons_eV_ang3": 76.0, "notes": ["In this method the undoped conduction band has another state 0.06 eV further into the gap than the edge that is followed, and so a narrower gap than is given."]}, "TASK, a meta-GGA made for band gaps": {"k_mesh": "3×3×3, through Γ", "spin": "It was run without spin.", "outcome": "Each dopant gives 1 free electron to the host's conduction band, or 2.0×10²⁰ cm⁻³.", "undoped_gap_eV": 0.785, "gap_change_eV": -0.019, "conduction_edge": {"shift_eV": -0.042, "weight_kept_percent": 98, "on_the_dopant_percent": 1.3, "split_between": [{"shift_eV": -0.088, "weight_percent": 24}, {"shift_eV": -0.027, "weight_percent": 74}]}, "valence_edge": {"shift_eV": -0.023, "weight_kept_percent": 99, "on_the_dopant_percent": 0.3}, "next_valleys": [{"band": "conduction", "at": "Γ", "from_the_edge_when_undoped_eV": -0.077, "change_eV": -0.028}, {"band": "conduction", "at": "0.81 of the way from Γ to X", "from_the_edge_when_undoped_eV": 0.439, "change_eV": -0.005}], "free_electrons": {"with_the_dopant": {"fermi_level_above_the_conduction_edge_eV": 0.19, "fermi_level_above_the_valence_edge_eV": 0.956, "absorption_edge's_rise_eV": 0.258, "optical_mass_in_electron_masses": 0.141, "unscreened_plasma_energy_eV": 1.41}, "undoped_in_a_uniform_background": {"gap_change_eV": -0.004, "fermi_level_above_the_conduction_edge_eV": 0.2, "absorption_edge's_rise_eV": 0.282, "optical_mass_in_electron_masses": 0.138, "unscreened_plasma_energy_eV": 1.42}, "undoped_with_rigid_bands": {"fermi_level_above_the_conduction_edge_eV": 0.199, "absorption_edge's_rise_eV": 0.286, "optical_mass_in_electron_masses": 0.138, "unscreened_plasma_energy_eV": 1.42, "states_at_the_fermi_level_per_eV_cm3": 1.6e+21}}, "band_at_the_fermi_surface": {"slope_over_the_undoped_band's": 0.98, "at_each_pair_of_k_points": [0.98, 0.98], "with_only_the_seven_nearest_put_down_to_the_array": 0.97, "with_the_array's_own_slowing": 0.97, "weight_kept_percent": 94, "on_the_dopant_percent": 2.0, "mostly_in_its_shell": "s", "on_the_replaced_atom_when_undoped_percent": 0.5}, "scattering_potential_for_electrons_eV_ang3": 74.0, "notes": ["In this method the undoped conduction band has another state 0.08 eV further into the gap than the edge that is followed, and so a narrower gap than is given."]}, "LAK, a meta-GGA made for gaps and bonding": {"k_mesh": "3×3×3, through Γ", "spin": "It was run without spin.", "outcome": "Each dopant gives 1 free electron to the host's conduction band, or 2.0×10²⁰ cm⁻³.", "undoped_gap_eV": 0.754, "gap_change_eV": -0.019, "conduction_edge": {"shift_eV": -0.04, "weight_kept_percent": 97, "on_the_dopant_percent": 1.3, "split_between": [{"shift_eV": -0.093, "weight_percent": 23}, {"shift_eV": -0.024, "weight_percent": 74}]}, "valence_edge": {"shift_eV": -0.021, "weight_kept_percent": 99, "on_the_dopant_percent": 0.3}, "next_valleys": [{"band": "conduction", "at": "Γ", "from_the_edge_when_undoped_eV": 0.032, "change_eV": -0.06}, {"band": "conduction", "at": "0.81 of the way from Γ to X", "from_the_edge_when_undoped_eV": 0.301, "change_eV": 0.004}], "free_electrons": {"with_the_dopant": {"fermi_level_above_the_conduction_edge_eV": 0.183, "fermi_level_above_the_valence_edge_eV": 0.918, "absorption_edge's_rise_eV": 0.135, "optical_mass_in_electron_masses": 0.154, "unscreened_plasma_energy_eV": 1.35}, "undoped_in_a_uniform_background": {"gap_change_eV": -0.003, "fermi_level_above_the_conduction_edge_eV": 0.194, "absorption_edge's_rise_eV": 0.163, "optical_mass_in_electron_masses": 0.15, "unscreened_plasma_energy_eV": 1.36}, "undoped_with_rigid_bands": {"fermi_level_above_the_conduction_edge_eV": 0.194, "absorption_edge's_rise_eV": 0.166, "optical_mass_in_electron_masses": 0.15, "unscreened_plasma_energy_eV": 1.36, "states_at_the_fermi_level_per_eV_cm3": 1.6e+21}}, "band_at_the_fermi_surface": {"slope_over_the_undoped_band's": 0.97, "at_each_pair_of_k_points": [0.97, 0.97], "with_only_the_seven_nearest_put_down_to_the_array": 0.96, "with_the_array's_own_slowing": 0.95, "weight_kept_percent": 92, "on_the_dopant_percent": 2.2, "mostly_in_its_shell": "s", "on_the_replaced_atom_when_undoped_percent": 0.5}, "scattering_potential_for_electrons_eV_ang3": 84.0}, "no_result": {"HSE06": "It wasn't run in this cell."}, "agreement": "The methods agree on the number of free carriers. At the undoped lattice the gap narrows in r²SCAN, TASK and LAK. Against the rigid bands', the optical mass changes by no more than 8% in r²SCAN, TASK and LAK."}, "run_times": ["PBEsol relaxation of a doped cell in VASP, 6 runs (64 atoms): 182 to 336 s each on 8 vCPUs (AMD EPYC, Intel Xeon).", "r²SCAN relaxation of a doped cell in VASP (64 atoms): 411 s on 16 vCPUs (AMD EPYC).", "r²SCAN relaxation of a doped cell in VASP, 2 runs (64 to 216 atoms): 1,300 to 1,385 s each on 32 vCPUs (AMD EPYC, Intel Xeon).", "r²SCAN bands of the doped cell in VASP (216 atoms): 2,362 s on 32 vCPUs (AMD EPYC).", "r²SCAN bands of the undoped cell in VASP (216 atoms): 1,289 s on 32 vCPUs (AMD EPYC).", "r²SCAN bands of the undoped cell with carriers in a uniform background in VASP (216 atoms): 2,366 s on 32 vCPUs (AMD EPYC).", "TASK bands of the doped cell in VASP (216 atoms): 2,447 s on 32 vCPUs (AMD EPYC).", "TASK bands of the undoped cell in VASP (216 atoms): 1,925 s on 32 vCPUs (AMD EPYC).", "TASK bands of the undoped cell with carriers in a uniform background in VASP (216 atoms): 2,578 s on 32 vCPUs (AMD EPYC).", "LAK bands of the doped cell in VASP (216 atoms): 4,421 s on 32 vCPUs (AMD EPYC).", "LAK bands of the undoped cell in VASP (216 atoms): 1,874 s on 32 vCPUs (Intel Xeon).", "LAK bands of the undoped cell with carriers in a uniform background in VASP (216 atoms): 1,687 s on 32 vCPUs (Intel Xeon).", "r²SCAN stress of the doped cell in VASP (216 atoms): 2,135 s on 32 vCPUs (AMD EPYC).", "r²SCAN stress of the undoped cell in VASP (216 atoms): 2,072 s on 32 vCPUs (AMD EPYC)."]}